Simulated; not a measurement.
{"formula": "MgAg5Zn4", "space_group": "P4/mmm", "property": "relaxed structure and formation energy", "method": {"name": "r²SCAN", "program": "dft", "known_error": "On alloys and other crystals with few anions or none in our tests, it missed measured formation enthalpies by 0.05 eV per atom and volumes by 1.5% on average. Its competing phases and elements may have used any of our builds. Put on one zero, their energies agreed within 0.13 meV per atom in nine of ten, but about one magnetic run in fifty ended in another state."}, "notes": ["The hull is built from a list of measured and predicted phases of these elements, in the same method. Most of those were relaxed by a learned potential and then loosely by DFT, which in a few left the potential's cell as it was.", "In our tests the cohesive energies of 22 transition metals missed by 0.4 eV per atom on average, and a compound carries its elements' errors in proportion.", "The states at the Fermi level are averaged over about 0.1 eV.", "A label such as Ag1 counts that element's sites, in the structure's order.", "The formation energy is relative to hcp Mg, fcc Ag and hcp Zn.", "Our list of phases has no other structure of this formula, so none was compared.", "The relaxed crystal is itself among the listed phases, one from the Materials Project."], "values": {"formation_energy_eV_per_atom": -0.069, "energy_above_hull_meV_per_atom": 16, "cohesive_energy_eV_per_atom": 2.26, "band_gap_eV": 0.0, "states_at_fermi_level_per_eV_per_atom": 0.23, "unenhanced_sommerfeld_coefficient_mJ_per_K2_per_mol_of_atoms": 0.55, "density_g_per_cm3": 8.57, "volume_Å3_per_atom": 15.99, "magnetic_order": "none", "dimensions_of_bonding": 3, "is_polar": false, "nearest_neighbours_Å": {"Ag–Zn": 2.71, "Mg–Ag": 2.87}, "neighbours": {"Mg": "8 Ag at 2.87 Å and 4 Mg at 3.14 Å", "Ag1": "8 Zn at 2.73 Å and 6 Ag (4 at 3.14 and 2 at 3.15 Å)", "Ag2": "4 Zn at 2.71 Å, 4 Mg at 2.87 Å and 5 Ag (1 at 3.13 and 4 at 3.14 Å)", "Ag3": "8 Zn at 2.72 Å and 6 Ag (1 at 3.13, 4 at 3.14 and 1 at 3.15 Å)", "Zn1": "8 Ag (4 at 2.71 and 4 at 2.72 Å) and 5 Zn at 3.14 Å", "Zn2": "8 Ag (4 at 2.72 and 4 at 2.73 Å) and 6 Zn (5 at 3.14 and 1 at 3.16 Å)"}, "shortest_distances_of_other_pairs_Å": {"Mg–Zn": 3.37}, "lowest_mixture_of_other_formulas": [{"formula": "Ag6Zn7", "space_group": "R-3m", "share_of_atoms": 0.638, "formation_energy_eV_per_atom": -0.052, "structure_is_from": "Alexandria"}, {"formula": "MgAg3", "space_group": "Cmcm", "share_of_atoms": 0.249, "formation_energy_eV_per_atom": -0.13, "structure_is_by_analogy": true}, {"formula": "Mg2AgZn3", "space_group": "R-3m", "share_of_atoms": 0.113, "formation_energy_eV_per_atom": -0.176, "structure_is_from": "Alexandria"}], "energy_above_that_mixture_meV_per_atom": 16}, "structure": {"cell": {"a": 3.143, "c": 16.189}, "sites": [["Mg", "1a", 0, 0, 0], ["Ag", "1d", 0.5, 0.5, 0.5], ["Ag", "2h", 0.5, 0.5, 0.1121], ["Ag", "2h", 0.5, 0.5, 0.3054], ["Zn", "2g", 0, 0, 0.2082], ["Zn", "2g", 0, 0, 0.4024]], "relaxed_in": "r²SCAN", "before_relaxation": {"source": "a calculated one from the Materials Project", "space_group": "P4/mmm", "cell": {"a": 3.137, "c": 16.987}, "sites": [["Mg", "1a", 0, 0, 0], ["Ag", "1d", 0.5, 0.5, 0.5], ["Ag", "2h", 0.5, 0.5, 0.1087], ["Ag", "2h", 0.5, 0.5, 0.3027], ["Zn", "2g", 0, 0, 0.205], ["Zn", "2g", 0, 0, 0.4007]]}}, "notes_on_the_results": {"notes": ["DFT reaches this structure both by itself and after a learned potential has taken the relaxation's first steps. No distortion of lower symmetry was looked for, except any that an order of spins or orbitals brings, so the crystal may be unstable against one.", "No lower state came from starting with parallel spins."]}, "run_times": {"relaxation_and_ground_state": ["The learned potential PET-MAD, first guess at the structure, which DFT may not use (10 atoms): 19 s on 4 vCPUs (AMD EPYC).", "r²SCAN single point, 6 runs (10 atoms): from 5 s (50 k-points, spin-polarised) to 16 s (256 k-points, spin-polarised, light settings) on 4 vCPUs, summing to 73 s.", "r²SCAN relaxation, 2 runs (10 atoms): 5 s (98 k-points, 7 steps) and 6 s (256 k-points, 5 steps) on 16 vCPUs (AMD EPYC).", "r²SCAN relaxation, 2 runs (10 atoms): 9 s (98 k-points, 2 steps) and 41 s (576 k-points, 7 steps) on 4 vCPUs (Intel Xeon).", "r²SCAN single point with band energies (10 atoms, 324 k-points, bands at 162 k-points): 32 s on 4 vCPUs (Intel Xeon Platinum 8488C).", "Together these used 15 vCPU-minutes."]}}